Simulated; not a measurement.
{"formula": "Sr2Pd6Sb3", "space_group": "P-62m", "property": "Bader charges", "method": {"name": "r²SCAN, with Bader's analysis of the density", "program": "our DFT code", "known_error": "In our tests on over 100 crystals, our DFT code's and VASP's mean charges of an element differed by 0.01 e in the median, and by about 0.3 e at most, in perchlorates, where our DFT code's match a calculation with all the electrons."}, "notes": ["Sites are numbered by element in the order of the structure's list, and are given only where an element's atoms differ by 0.05 e or more.", "A Bader charge is not an oxidation state: in a salt it's usually smaller, and in an alloy it also counts how the atoms share the space.", "Our own script averages the atoms' charges, and gives any maximum of the density on a bond between two like atoms of a non-metal or metalloid to those atoms.", "Electrons between the atoms, as in an electride, count as an atom's unless the density has a maximum there.", "The values leave out spin–orbit coupling."], "values": {"mean_charges_e": {"Sr": 1.42, "Pd": -0.45, "Sb": -0.04}, "charges_of_unlike_sites_e": {"Pd1": -0.42, "Pd2": -0.49}, "mean_basin_volumes_Å3": {"Sr": 18.6, "Pd": 21.8, "Sb": 24.9}}, "structure": {"cell": {"a": 7.803, "c": 4.598}, "sites": [["Sr", "2c", "1/3", "2/3", 0], ["Pd", "3f", 0.2018, 0, 0], ["Pd", "3g", 0.7064, 0, 0.5], ["Sb", "3g", 0.3667, 0, 0.5]], "relaxed_in": "r²SCAN", "starting_structure": "a calculated one from the Alexandria database"}, "ground_state": {"method": "r²SCAN", "program": "our DFT code", "energy_above_hull_meV_per_atom": 58, "magnetic_order": "none"}, "run_times": {"this_property": ["Our DFT code, r²SCAN single point with Bader charges (11 atoms, 539 k-points): 69 s on 4 vCPUs (Intel Xeon)."]}}